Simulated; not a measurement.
{"fragment": "SiCl2CH3", "formula": "SiCH3Cl2", "face": "CoSi₂(111)", "about": "Part of a network of reactions for the thermal atomic layer deposition of CoSi2 on itself. The slab was cut from the crystal at rev-vdW-DF2's lattice (a = 5.349 Å), and is 10.7 Å thick, with its lowest 50% of atoms held and Si outermost. In rev-vdW-DF2 it had the lowest surface energy of 18 endings of 9 low-index faces that aren't polar, each in its smallest cell, at chemical potentials midway between those of the film's equilibria with its two neighbouring solids. In rev-vdW-DF2's tests of this slab with Cl, CO and an adatom, a finer k-mesh than the energies' moved an energy of adsorption by up to 0.02 eV (1.6%), a wider cell (where the site was the same) by 0.01 eV (1.2%), and more held layers by 0.09 eV (7.5%), where the percentages are of those energies' mean size.", "method": "Plane-wave PAW DFT. rev-vdW-DF2 made the structures and vibrations, from starts that learned potentials proposed, and r²SCAN+rVV10, optB88-vdW and RPBE are single points on those structures. optB88-vdW is close kin to rev-vdW-DF2, so their agreement shows little, and RPBE has no dispersion, so it binds large fragments too weakly. A star marks what is adsorbed. Each fragment is alone in its cell on a clean face, where a film that grows is crowded and rough. Energies are electronic, with no zero-point energy unless they say so. The slab is Co36Si72, with its lowest 54 atoms held, in a cell of 1.12 nm² by 27.5 Å, with a dipole correction. Its k-mesh is 2×2 shifted for structures and 3×3 shifted for energies, which are extrapolated from a Gaussian smearing of 0.2 eV. Each energy had a search for lower electronic states. rev-vdW-DF2's also tested for a magnet, and the other methods have spin only where it found one. Free molecules and solids were relaxed in rev-vdW-DF2 too, in cells and meshes of their own, and each method has one cutoff for them and the slab. Atoms count as bonded within 1.22 times the sum of their covalent radii plus 0.1 Å, and hollows of different stacking aren't told apart. Wavenumbers are with the slab held still, so by the reduced mass the stretch of a bond to one of its atoms is too low, by up to about half where that atom is much the lighter.", "search": "The learned potential PET-MAD relaxed 112 starts, which were made by docking it at random sites. It then tried 64 changes to the lowest. Another learned potential relaxed 144 more starts. DFT relaxed 5 of the proposed structures.", "known_errors": ["Against 9 binding energies of H, O and small molecules on Ru, Rh and Ir, derived from measurements, the mean absolute error was 0.33 eV (29% of the mean size) in rev-vdW-DF2, 0.49 (43%) in r²SCAN+rVV10, 0.33 (29%) in optB88-vdW and 0.29 (25%) in RPBE. In rev-vdW-DF2, all of them were too strong. RPBE's error is mostly that of NH₃ and two alkanes, which it binds too weakly or not at all. In rev-vdW-DF2, 7 differences between them of over 0.2 eV (0.61 on average) were 25% off, and 100% had the right sign. So rev-vdW-DF2 missed our pass mark (0.2 eV and 25%, with differences under 50% off and 85% right in sign). Trends between faces are barely tested. No measured case had a halogen, a precursor or a large ligand, or was on Mo or a compound.", "A random 75 early fragments were searched again, about three times as hard and from another seed. In rev-vdW-DF2 that found a state over 0.1 eV lower (3% of a mean formation energy) in 6 of them, by at most 0.8 eV. The larger ones among them had had about 50 to 65 starts on PET-MAD, where later ones have 112."], "first_starts_that_became_something_else_on_PET-MAD": {"SiClCH3* + Cl*": 4, "SiCH3* + 2 Cl*": 1}, "formation_energy_eV": {"reaction": "CH4(g) + SiH4(g) + 2 HCl(g) → SiCl2CH3* + 3.5 H2(g)", "rev-vdW-DF2": -2.48, "r²SCAN+rVV10": -2.64, "optB88-vdW": -2.53, "RPBE": -1.3, "range": "1.34 eV, 60% of their mean size (0.16 eV without RPBE)", "signs": "agree"}, "in_rev-vdW-DF2": {"bonded": "Si to 1 Co", "bonds_to_the_slab_Å": {"Si5–Co(s)": [2.34]}, "own_bonds_Å": {"C1–H2": 1.1, "C1–H3": 1.1, "C1–H4": 1.1, "C1–Si5": 1.88, "Si5–Cl6": 2.12, "Si5–Cl7": 2.12}, "bader_charge_e": -0.11, "bader_charges_e": {"C1": -0.71, "H2": 0.02, "H3": 0.04, "H4": 0.02, "Si5": 2.01, "Cl6": -0.74, "Cl7": -0.74}, "work_function_eV": {"clean": 5.15, "with_it": 5.39}, "d_band_centre_of_the_bonded_atoms_when_clean_eV": -1.26, "largest_move_of_a_slab_atom_Å": 0.26, "wavenumbers_cm-1": "20 51 54 115 119 148 172 182 211 277 431 456 677 773 776 1232 1388 1393 2941 3022 3028", "poses_and_their_eV_above_it_on_the_structures_mesh": [["Si to 1 Co", 0.0], ["Si to 1 Si", 0.26]], "structure_Å": "C1 0.00 0.00 2.88; H2 -0.97 -0.45 2.64; H3 0.20 -0.15 3.95; H4 -0.05 1.08 2.67; Si5 1.39 -0.82 1.92; Cl6 3.12 0.07 2.77; Cl7 1.44 -2.76 2.77; Co(s) 1.42 -0.84 -0.42"}, "run_times": ["a search for a fragment's poses with the learned potential PET-MAD (115 atoms): 587 s on 16 vCPUs (AMD EPYC).", "relaxations with a learned potential, and not DFT (115 atoms): 20 s on one shared H100.", "rev-vdW-DF2 relaxation of a slab, 6 runs (108 to 115 atoms): 32 to 314 s each on 16 vCPUs (AMD EPYC, Intel Xeon).", "rev-vdW-DF2 single point on a slab, with a search for lower electronic states, 3 runs (108 to 115 atoms): 19 to 452 s each on 16 vCPUs (AMD EPYC, Intel Xeon).", "r²SCAN+rVV10 single point on a slab, with a search for lower electronic states, 2 runs (108 to 115 atoms): 115 to 135 s each on 16 vCPUs (AMD EPYC).", "optB88-vdW single point on a slab, with a search for lower electronic states, 2 runs (108 to 115 atoms): 45 to 76 s each on 16 vCPUs (AMD EPYC).", "RPBE single point on a slab, with a search for lower electronic states, 2 runs (108 to 115 atoms): 34 to 121 s each on 16 vCPUs (AMD EPYC, Intel Xeon).", "rev-vdW-DF2 force constants of an adsorbate by finite differences in the DFT code, 2 runs (115 atoms): 536 to 737 s each on 16 vCPUs (Intel Xeon)."]}